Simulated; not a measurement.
{"formula": "Mn2TiSe4", "space_group": "Cm", "property": "electric field gradients and quadrupole couplings", "method": {"name": "r²SCAN", "program": "dft", "known_error": "In our tests on 74 crystals, none a known magnet or with a U, 83 quadrupole couplings lay typically 10% from the measured ones, but small ones can be far off, and in four salts with nearly degenerate d orbitals Fe's Mössbauer splittings were mostly 1.6 to 3 times too large."}, "notes": ["The gradients are for atoms at rest. Vzz is the tensor's principal value of largest size. A coupling is the size of eQVzz/h, for the isotope's tabulated quadrupole moment Q (Stone, IAEA, INDC(NDS)-0833, 2021). A site's number counts its element's sites in the structure's order.", "The gradients are those of the magnetic state, whose order, uneven filling of the orbitals or slight distortion can give a site a gradient or an asymmetry that the structure's symmetry forbids. Where it makes a site's atoms differ, the largest is given. An NQR line leaves out the hyperfine field of that order, which would split it.", "The remaining notes are on the crystal's structure and ground state.", "r²SCAN can give a metal moments that are too large, or that the real one lacks, and can choose the wrong order."], "caution": "Some of these results are doubtful; see the notes after them.", "structure": {"cell": {"a": 13.765, "b": 3.683, "c": 6.559, "beta": 117.4}, "sites": [["Mn", "2a", 0, 0, 0], ["Mn", "2a", 0.2522, 0, 0.2799], ["Ti", "2a", 0.5146, 0, 0.5604], ["Se", "2a", 0.1387, 0, 0.8118], ["Se", "2a", 0.3826, 0, 0.7194], ["Se", "2a", 0.6239, 0, 0.3075], ["Se", "2a", 0.893, 0, 0.2558]], "relaxed_in": "r²SCAN", "starting_structure": "a calculated one, made by putting other elements into a structure from the Materials Project or the Crystallography Open Database and relaxing it with the learned potential PET-OMat"}, "values": {"sites": {"Mn1": {"Vzz_1e21_V_per_m2": 1.23, "asymmetry": 0.93, "Vzz_axis": "towards a neighbouring Se", "isotope": "55Mn", "quadrupole_coupling_size_MHz": 9.79, "highest_NQR_line_MHz": 2.62}, "Mn2": {"Vzz_1e21_V_per_m2": -1.1, "asymmetry": 0.78, "Vzz_axis": "at 63° to its shortest bond (to Se)", "isotope": "55Mn", "quadrupole_coupling_size_MHz": 8.76, "highest_NQR_line_MHz": 2.4}, "Ti": {"Vzz_1e21_V_per_m2": -1.61, "asymmetry": 0.59, "isotope": "49Ti", "quadrupole_coupling_size_MHz": 9.61, "highest_NQR_line_MHz": 1.98}, "Se1": {"Vzz_1e21_V_per_m2": 4.68, "asymmetry": 0.02}, "Se2": {"Vzz_1e21_V_per_m2": 5.73, "asymmetry": 0.65}, "Se3": {"Vzz_1e21_V_per_m2": -5.28, "asymmetry": 0.24}, "Se4": {"Vzz_1e21_V_per_m2": 6.06, "asymmetry": 0.86}}}, "ground_state": {"method": "r²SCAN", "program": "dft", "energy_above_hull_meV_per_atom": 47, "magnetic_order": "ferrimagnetic"}, "notes_on_the_results": {"notes": ["By Löwdin's projections, Mn1's d orbitals hold 5.41 electrons, and dxy + dx²−y² − (dxz + dyz)/2 − dz² is +0.02, with z along the axis of Vzz; Mn2's d orbitals hold 5.41 electrons, and dxy + dx²−y² − (dxz + dyz)/2 − dz² is −0.02, with z along the axis of Vzz. These counts move charge from anions to cations, so they compare only between sites with like neighbours, and to about 0.03 electron. A positive imbalance makes Vzz more positive, but uneven p orbitals, which aren't counted, often outweigh it.", "At Ti, Se1, Se2, Se3 and Se4, a coarser mesh of k-points may change the gradient by up to a quarter, or by 0.04 × 10²¹ V/m² where it is small.", "Where the asymmetry is near 1, Vzz's sign and axis say little.", "The remaining notes are on the crystal's structure and ground state.", "Its opposed Mn moments are equal, as in an antiferromagnet, and it counts as ferrimagnetic only because no symmetry relates their sites.", "The ground state's bands, in r²SCAN, touch or overlap only slightly, and that functional can close a real gap."]}, "run_times": {"this_property": ["r²SCAN single point with electric field gradients, 2 runs (7 atoms, spin-polarised): 83 s (1,296 k-points) and 3.2 min (3,024 k-points) on 16 vCPUs (AMD EPYC).", "r²SCAN single point (7 atoms, 768 k-points, spin-polarised): 98 s on 16 vCPUs (AMD EPYC).", "Together these used 1.7 vCPU-hours."]}}